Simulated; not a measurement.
{"formula": "Mg2HgS3", "space_group": "Fdd2", "property": "point defect", "of": {"defect": "S vacancy", "site": ["S", "16b", 0.0102, 0.0811, 0.875]}, "method": {"name": "HSE06 supercell at one k-point, with the atoms held where r²SCAN left them after a search in PBEsol, and corrected for its size", "program": "VASP 6.6.1, with our DFT code for the band gap and the permittivities, and pydefect 0.10.1 for the correction", "known_error": "Seven anion vacancies' levels were 0.5 eV from measured ones on average."}, "notes": ["Only the nearest neighbours are listed, so longer bonds may be left out.", "The remaining notes are on the crystal's structure and ground state.", "The gap in r²SCAN is typically 20 to 30% too narrow, by our tests."], "caution": "Some of these results are doubtful; see the notes after them.", "structure": {"cell": {"a": 8.116, "b": 24.353, "c": 11.504}, "sites": [["Mg", "8a", 0, 0, 0], ["Mg", "8a", 0, 0, 0.4986], ["Mg", "16b", 0.0015, 0.1657, 0.4978], ["Hg", "16b", 0.0004, 0.3312, 0.4989], ["S", "16b", 0, 0.2455, 0.3684], ["S", "16b", 0.0102, 0.0811, 0.875], ["S", "16b", 0.0092, 0.4173, 0.8775]], "relaxed_in": "r²SCAN", "starting_structure": "a calculated one from the Alexandria database"}, "values": {"host_band_gap_eV": 2.75, "stable_charges": [2, 0, -2], "transition_levels": [{"charges": "+2/0", "above_valence_band_eV": 1.51, "below_conduction_band_eV": 1.24}, {"charges": "0/-2", "above_valence_band_eV": 2.7, "below_conduction_band_eV": 0.05}]}, "ground_state": {"method": "r²SCAN", "program": "our DFT code", "energy_above_hull_meV_per_atom": 34, "magnetic_order": "none"}, "notes_on_the_results": {"notes": ["Charges from +2 to −2 were calculated, in a supercell of 72 atoms whose images lie 11.5 Å apart. There, at one mean-value k-point, away from Γ, VASP relaxed 16 defect structures with PBEsol, and then, with r²SCAN, the best at each charge that the defect held. A relaxation stops, often at its first step in the second functional, once it is predicted to gain under 4 meV more in the first or 8 meV in the second, and that gain is counted. One that runs out of steps may have up to 50 meV left. The size correction (after Kumagai and Oba) uses a static permittivity of 9.1 to 9.9 by axis. Of three sites it is on the one that is lowest at a charge of +2, by 0.50 and 0.54 eV in PBEsol. Its other charges were started only there, and on another site its levels may differ.", "VASP then ran HSE06 on five of the defect's structures and on the perfect cell, with the atoms held. Those are the states that were stable in r²SCAN or might become so, and the hybrid hasn't tested any other charge. The valence-band top is the perfect cell's highest level, moved by r²SCAN's step from its k-point to the true top, and the gap of 2.7 eV is HSE06's by our DFT code. These values leave out spin–orbit coupling, which hardly changes the ground state's gap.", "As the Fermi level rises through the gap, the defect's charge goes from +2 to 0, then −2. (+2/0) lies 1.51 eV above the valence-band top and 1.24 eV below the conduction-band bottom. It takes more than one electron at once (negative U), and there the charge +1 lies 0.56 eV higher. (0/−2) lies 2.70 eV above the valence-band top and 0.05 eV below the conduction-band bottom. It takes more than one electron at once (negative U), and there the charge −1 lies 0.13 eV higher.", "Counting from the valence-band top, the study from r²SCAN's energies, in the same gap, has (+2/0) at 1.35 eV; (0/−2) at 2.57 eV.", "At a charge of +2, its 2 nearest Mg (at first 2.44 Å away) move about 0.65 Å outwards, and its 2 nearest Hg (at first 2.57 Å away) move about 0.6 Å outwards. At a charge of 0, its 2 nearest Mg (at first 2.44 Å away) move about 0.15 Å outwards, and its 2 nearest Hg (at first 2.57 Å away) move about 0.75 Å inwards. At a charge of −2, one Hg atom nearby moves 1.3 Å towards the site, and then has 1 Mg at 2.71 Å, 2 S at 2.91 Å and 1 Hg at 3.16 Å, while one other Hg atom moves 1.2 Å towards the site.", "That near the conduction-band bottom, and at so high a charge, (0/−2) may not lie in the gap at all, given the error of the correction for the cell's size.", "HSE06 often makes so wide a gap too narrow, by a few tenths of an eV or, in the widest, by over 2 eV, so levels may lie further from one edge or both than is given, and one just inside the true gap may be missed."]}, "run_times": {"this_property": ["Our DFT code, r²SCAN single point (24 atoms, 25 k-points): 18 s on 4 vCPUs (AMD EPYC).", "Our DFT code, HSE06 single point (24 atoms, 25 k-points): 1.7 min on 32 vCPUs (AMD EPYC).", "Our DFT code, r²SCAN single point with band energies (24 atoms, 32 k-points, bands at 4 k-points): 32 s on 4 vCPUs (AMD EPYC).", "Our DFT code, r²SCAN DFPT Γ-point phonons, permittivity and Born charges with their ground state (24 atoms, 32 k-points, further k-points of its own for the field's response): 3.4 min on 16 vCPUs (AMD EPYC).", "pydefect, finite-size charge corrections, 20 runs: 2 to 4 s each on 4 vCPUs, summing to 48 s.", "Its runs, timed or not, include those on the perfect crystal, and the semilocal search for the defect's structures."]}}